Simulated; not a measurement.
{"formula": "ScPdP", "space_group": "P2_1/m", "property": "Bader charges", "method": {"name": "r²SCAN, with Bader's analysis of the density", "program": "our DFT code", "known_error": "In our tests on over 100 crystals, our DFT code's and VASP's mean charges of an element differed by 0.01 e in the median, and by about 0.3 e at most, in perchlorates, where our DFT code's match a calculation with all the electrons."}, "notes": ["Sites are numbered by element in the order of the structure's list, and are given only where an element's atoms differ by 0.05 e or more.", "A Bader charge is not an oxidation state: in a salt it's usually smaller, and in an alloy it also counts how the atoms share the space.", "Our own script averages the atoms' charges, and gives any maximum of the density on a bond between two like atoms of a non-metal or metalloid to those atoms.", "Electrons between the atoms, as in an electride, count as an atom's unless the density has a maximum there."], "caution": "The crystal's structure or ground state is in some doubt; see the notes after the results.", "structure": {"cell": {"a": 6.573, "b": 3.827, "c": 11.286, "beta": 90.33}, "sites": [["Sc", "2e", 0.0364, 0.25, 0.1207], ["Sc", "2e", 0.1615, 0.25, 0.4201], ["Sc", "2e", 0.5393, 0.25, 0.21], ["Pd", "2e", 0.1208, 0.25, 0.7084], ["Pd", "2e", 0.5036, 0.25, 0.5926], ["Pd", "2e", 0.6448, 0.25, 0.9574], ["P", "2e", 0.2444, 0.25, 0.9157], ["P", "2e", 0.7568, 0.25, 0.4175], ["P", "2e", 0.756, 0.25, 0.7505]], "relaxed_in": "r²SCAN", "starting_structure": "a calculated one from the Alexandria database"}, "values": {"mean_charges_e": {"Sc": 1.63, "Pd": -0.49, "P": -1.14}, "charges_of_unlike_sites_e": {"Pd1": -0.53, "Pd2": -0.44, "Pd3": -0.5, "P1": -1.18, "P2": -1.04, "P3": -1.2}, "mean_basin_volumes_Å3": {"Sc": 10.5, "Pd": 17.7, "P": 19.2}}, "ground_state": {"method": "r²SCAN", "program": "our DFT code", "energy_above_hull_meV_per_atom": 8, "magnetic_order": "none"}, "notes_on_the_results": {"notes": ["The remaining notes are on the crystal's structure and ground state.", "The crystal lies 8 meV per atom above another structure of this formula, one built by analogy with a form of ScPtP, in space group Pnma."]}, "run_times": {"this_property": ["Our DFT code, r²SCAN single point with Bader charges (18 atoms, 324 k-points): 24 s on 16 vCPUs (Intel Xeon)."]}}